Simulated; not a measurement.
{"formula": "VPd6Sn", "space_group": "P4/mmm", "property": "magnetocrystalline anisotropy and orbital moments", "method": {"name": "r²SCAN with spin–orbit coupling, in the projected form, by second variation, summed by tetrahedra", "program": "dft", "known_error": "On 20 ferromagnetic metals in our tests, given their measured structures and orders, it had the measured easy direction for 16 and the anisotropy constant within a factor of two for 10, but another order can reverse its sign. r²SCAN has no unique form for spins that can tilt. On 60 random magnets with small cells, in the DFT code but with smearing, older PAW data and coarser k-meshes, the spin–orbit part in its multicollinear form, which we trust less, differed from the projected form's by a median of 21%, and had the other sign for 6. In the projected form, second variation came within 10% of self-consistent runs for 56 of the 58 of those that had both."}, "notes": ["In the calculated order, spins are opposed in all of the V–V pairs at 3.94 Å and in none at 5.58 Å. The real crystal's pattern can be another.", "The anisotropy is for 0 K, and includes the dipolar energy. We haven't tested the orbital moments against measurements.", "The remaining notes are on the crystal's structure and ground state.", "r²SCAN can give a metal moments that are too large, or that the real one lacks, and can choose the wrong order."], "values": {"anisotropy_constant_MJ_per_m3": -0.22, "anisotropy_energy_meV_per_magnetic_atom": -0.17, "easy_plane_at_right_angles_to": "c", "direction_is_clear_of_the_k_point_error": true, "orbital_moments_μB": {"spins along c": {"V": -0.005}, "spins along a": {"V": 0.011}}}, "structure": {"cell": {"a": 3.943, "c": 7.871}, "sites": [["V", "1a", 0, 0, 0], ["Pd", "1c", 0.5, 0.5, 0], ["Pd", "1d", 0.5, 0.5, 0.5], ["Pd", "4i", 0, 0.5, 0.2408], ["Sn", "1b", 0, 0, 0.5]], "relaxed_in": "r²SCAN", "starting_structure": "a calculated one from the Alexandria database"}, "ground_state": {"method": "r²SCAN", "program": "dft", "energy_above_hull_meV_per_atom": 3, "magnetic_order": "antiferromagnetic"}, "notes_on_the_results": {"notes": ["Spin–orbit coupling is added to the collinear state by second variation. In r²SCAN the spin moments within atomic spheres are V ±1.70 μB.", "The spins lie in the plane at right angles to c. Along c they cost 0.167 meV per magnetic atom more, so K = −0.218 MJ/m³, to within about 0.042 from the k-points and how they are summed.", "In meV per magnetic atom, the energy along a less that along c is made of −0.141 from spin–orbit coupling in second variation with smearing, −0.032 from removing the smearing and +0.006 from the dipolar fields between the atoms (without a sample's shape). Half the change in each element's spin–orbit energy is V +0.055, Pd −0.151, Sn −0.040. That splits what two elements cause together equally between them, and would add up to the first part if second order were exact.", "Orbital moments are means over a site's atoms, projected on orthogonalised (Löwdin) atomic orbitals, in second variation, and positive where parallel to the atom's spin.", "The dipolar part is summed over the spin density of the run without spin–orbit coupling. It leaves out each atom's field on itself, taking an atom to be all the points that lie nearest to it.", "In its projected form, r²SCAN sees the spin density only along the direction that is being tested, so a tilt of the spins away from that direction has no exchange field.", "The finest k-mesh has 1,960 points. The directions' energies are summed on it by tetrahedra, which have no smearing but converge more slowly with the k-mesh. The density, the spin and orbital moments and the elements' shares have a Gaussian smearing of 0.1 eV. The PAW data and the cutoff, of 429 eV, are the defaults of the DFT code."]}, "run_times": {"this_property": ["r²SCAN single point (16 atoms, 245 k-points, spin-polarised): 45 s on 8 vCPUs (Intel Xeon).", "NumPy and SciPy, dipolar sum over the spin density: 10 s on 8 vCPUs (Intel Xeon).", "r²SCAN single point with force-theorem magnetic anisotropy, continued from the converged state (16 atoms, 245 k-points, 1,960-point k-mesh for the non-self-consistent bands, spin-polarised): 8.7 min on 8 vCPUs (Intel Xeon).", "Together these used 77 vCPU-minutes."]}}